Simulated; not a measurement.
{"formula": "BaNiPdO4", "space_group": "Imma", "property": "surface energy and band edges", "of": {"face": "(1 0 1)", "termination": "half a plane of Ni, with Ba at 0.71 Å beneath it as cut"}, "method": {"name": "r²SCAN+U (U = 2.4 eV on Ni) on a slab, with HSE06 for the band edges that are marked so", "program": "dft", "known_error": "Magnets with a gap are untested, and on ten faces of other crystals ionisation energies were on average 0.8 eV too low in r²SCAN and 0.4 eV off in HSE06, and up to 1.7 and 1.1 too low. No slab in those tests had a U."}, "notes": ["The slab was started in the crystal's magnetic order, and no other was tried at the face.", "The band edges are the crystal's own, and leave out the face's states in the gap.", "The moments are sizes, for each element's outermost atoms, however deep those lie. Each is within a sphere whose radius is about 0.4 of its atom's shortest bond, so a change in that bond at the face changes the value by that alone.", "The cut leaves half of one plane on each side, and a face that ends in a whole plane can have very different values.", "The cut breaks 8.2 Ni–O (2.12 to 2.23 Å) and 5.5 Ba–O (2.45 Å) bonds per nm², for the two new faces together.", "With a U, the d or f electrons at a face may have several states, and no other was sought.", "The slab is bare and stoichiometric. A learned potential (PET-OMat) chose its cut and starting positions, from which r²SCAN+U relaxed it, with its middle held. A reconstruction may have been missed.", "The remaining notes are on the crystal's structure and ground state.", "In our tests on oxides of divalent Mn or Ni, the gap in r²SCAN with a U was mostly too narrow, by up to 1.8 eV.", "r²SCAN+U can choose the wrong magnetic order, or give one to a crystal that really has none."], "caution": "Some of these results are doubtful; see the notes after them.", "values": {"surface_energy_J_per_m2": 0.77, "ionisation_energy_eV": 2.03, "electron_affinity_eV": 1.11, "ionisation_energy_hse06_eV": 2.64, "electron_affinity_hse06_eV": 0.7, "gap_at_face_eV": 0.78, "empty_surface_states_below_conduction_bottom_eV": 0.14, "tensile_surface_stress_averaged_over_directions_N_per_m": 0.8, "outer_atoms_move_out_from_slab_middle_A": {"Ni": -0.71}, "moment_within_spheres_of_topmost_atoms_μB": {"Ni": 1.48}, "their_moment_within_spheres_in_the_crystal_μB": {"Ni": 1.69}}, "structure": {"cell": {"a": 6.267, "b": 6.24, "c": 9.9}, "sites": [["Ba", "4e", 0, 0.25, 0.6343], ["Ni", "4c", 0.25, 0.25, 0.25], ["Pd", "4a", 0, 0, 0], ["O", "8h", 0, 0.0336, 0.2052], ["O", "8i", 0.2035, 0.25, 0.0264]], "relaxed_in": "r²SCAN+U (U = 2.4 eV on Ni)", "starting_structure": "a calculated one from the Alexandria database", "slab": {"atoms": 84, "thickness_A": 15.9, "surface_cell": {"a": 6.64, "b": 11.04, "gamma": 94.0}}}, "ground_state": {"method": "r²SCAN+U", "program": "dft", "energy_above_hull_meV_per_atom": 206, "magnetic_order": "ferromagnetic", "kind_of_order_is_decided_in_this_method": false}, "notes_on_the_results": {"notes": ["The lowest of the face's empty states lies only 1.25 eV under the vacuum level, and so may reach well outside the face.", "The remaining notes are on the crystal's structure and ground state.", "The magnetic order is undecided, since the lowest states are too close to rank with confidence.", "The gap depends on the order: in r²SCAN+U and on the same k-points, another state, with opposed spins and no net moment, has a gap that is 0.21 eV wider."]}, "run_times": {"this_property": ["The learned potential PET-OMat, first guess at the structure, which DFT may not use (14 atoms): 9 s on 4 vCPUs (AMD EPYC).", "The learned potential PET-OMat, screening and relaxations of candidate slabs, 3 runs (at most 96 atoms): from 2.2 min (1 face) to 11 min (12 faces) on 16 vCPUs, summing to 17 min.", "r²SCAN+U single point, 22 runs (spin-polarised): from 24 s (28 atoms, 96 k-points) to 23 min (84 atoms, 45 k-points, cell with vacuum) on 16 vCPUs, summing to 2.1 h.", "r²SCAN+U single point, 2 runs (140 atoms, 45 k-points, spin-polarised, cell with vacuum): 23 to 50 min each on 32 vCPUs (Intel Xeon).", "r²SCAN+U relaxation in a fixed cell, 11 runs (spin-polarised, cell with vacuum): from 2.2 min (56 atoms, 8 k-points, 6 steps) to 24 min (140 atoms, 9 k-points, 11 steps) on 16 vCPUs, summing to 1.9 h.", "r²SCAN+U relaxation in a fixed cell (140 atoms, 18 k-points, spin-polarised, cell with vacuum, 18 steps): 35 min on 32 vCPUs (Intel Xeon).", "r²SCAN+U single point with band energies (140 atoms, 45 k-points, bands at 17 k-points, spin-polarised, cell with vacuum): 57 min on 32 vCPUs (Intel Xeon).", "r²SCAN+U single point with band energies, 3 runs (spin-polarised, cell with vacuum): from 3.9 min to 13 min (both of those: 84 atoms, 15 k-points, bands at 17 k-points) on 16 vCPUs, summing to 26 min.", "r²SCAN+U single point with band energies, 2 runs (14 atoms, bands at 1 k-point, spin-polarised): 22 s (48 k-points) and 36 s (5×5×5 k-mesh) on 4 vCPUs (Intel Xeon).", "HSE06 single point with band energies (14 atoms, 48 k-points, bands at 4 k-points, spin-polarised): 57 s on 16 vCPUs (Intel Xeon).", "HSE06 single point, 3 runs (spin-polarised, cell with vacuum): from 5.7 min (56 atoms, 6 k-points) to 17 min (56 atoms, 8 k-points) on 16 vCPUs (AMD EPYC), summing to 30 min.", "HSE06 single point, unfinished (56 atoms, 6 k-points, spin-polarised, cell with vacuum): 5.0 h on 16 vCPUs (AMD EPYC).", "Together these used 252 vCPU-hours.", "These runs were for 5 cuts of its faces together."]}}